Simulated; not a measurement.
{"formula": "FePd8Ag2", "space_group": "C2/m", "property": "band gap", "method": {"name": "HSE06, without phonons or spin–orbit coupling", "program": "dft", "known_error": "In our tests HSE06 closed several narrow gaps, of up to 0.3 eV, and an optical one of 0.75 eV. A zero can also be false where the real crystal has a lower symmetry."}, "notes": ["The remaining notes are on the crystal's structure and ground state.", "r²SCAN puts the magnetic metals Cr, Fe and Co too low in energy beside many of their compounds, so one that has been made can seem unstable, most of all where that element is among its competing phases.", "r²SCAN can give a metal moments that are too large, or that the real one lacks, and can choose the wrong order."], "structure": {"cell": {"a": 14.151, "b": 3.927, "c": 6.216, "beta": 105.46}, "sites": [["Fe", "2a", 0, 0, 0], ["Pd", "4i", 0.087, 0, 0.4411], ["Pd", "4i", 0.1776, 0, 0.9085], ["Pd", "4i", 0.369, 0, 0.8298], ["Pd", "4i", 0.4562, 0, 0.2707], ["Ag", "4i", 0.2738, 0, 0.3631]], "relaxed_in": "r²SCAN", "starting_structure": "a calculated one from the Alexandria database"}, "values": {"band_gap_eV": 0.0}, "ground_state": {"method": "r²SCAN", "program": "dft", "energy_above_hull_meV_per_atom": 17, "band_gap_eV": 0.0, "magnetic_order": "ferromagnetic"}, "notes_on_the_results": {"notes": ["Neither spin has a gap at the Fermi level in HSE06."]}, "run_times": {"this_property": ["HSE06 single point with band energies (11 atoms, 135 k-points, bands at 15 k-points, spin-polarised): 1.8 min on 16 vCPUs (AMD EPYC).", "HSE06 single point (11 atoms, 135 k-points, spin-polarised): 94 s on 16 vCPUs (AMD EPYC).", "Together these used 53 vCPU-minutes."]}}